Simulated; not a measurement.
{"material": "amorphous La₅₁Ti₄₉ oxide", "family": "optical oxide films and glasses", "design": {"base": "Ti", "second": "La", "second_percent": 51, "third": null, "third_percent": 0, "fourth": null, "fourth_percent": 0}, "nominal_atomic_percent": {"La": 18.58, "O": 63.57, "Ti": 17.85}, "method": "One cell of this glass, which learned potentials quenched from the melt and DFT then relaxed. One cell's values scatter about the glass's. Springs kept the hot anions from pairing. So fast a quench leaves more disorder than a real glass has, and the composition may really crystallise or unmix. VASP then calculated the cells in r²SCAN+rVV10 at one k-point, without spin. A learned potential proposes how the ions follow a strain or a field, and directions in which it slides are pinned. That can leave one cell's modulus a fifth too high. The moduli are Voigt's averages, an upper bound. Neighbours are counted within 1.32 times the cation's usual distance to its three nearest anions, and their means are over the cations. The mean bond length averages each kind of bond's median. The formation energy is from the elements' crystals and molecules, with no correction. The electrons' responses are plain r²SCAN's. The spectrum is of independent electrons on a finer mesh, with the empty bands raised by HSE06's shift. Tauc's line is fitted where α is 30,000 to 200,000 per cm, and no gap is given where it ends well below the cells' lowest transitions. The index is at 633 nm, from ε∞ in a finite field, with that spectrum's dispersion.", "check_against_measurements": {"summary": "Against measurements on dense films and bulk glasses of oxides and oxynitrides, this method's mean error, and its root-mean-square error in a change, were: density 1% low and 5% (45 cases); Young's modulus 18% low and 21% (29 cases); index 1% high and 3% (34 cases); dielectric constant κ 3% low and 37% (76 cases); Tauc gap 13% low and 23% (31 cases, and 1 with no value). Over amorphous materials of all sorts, they were 1% high and 2% for 50 bond lengths, and 1% high and 13% for 53 coordination numbers. No formation energy or thermal conductivity was compared.", "properties": {"density": {"bar": "met", "least_change_taken_as_resolved": "12%"}, "Young's modulus": {"bar": "missed, with an error in a change of 21% (23% among films), against a bar of 11% and 64% for predicting no change", "least_change_taken_as_resolved": "26%"}, "refractive index": {"bar": "missed, with an error in a change of 4.1% among films, against a bar of 3.5% and 19% for predicting no change", "least_change_taken_as_resolved": "7%"}, "dielectric constant κ": {"bar": "missed, with an error in a change of 37% (45% among films), against a bar of 15% and 90% for predicting no change", "least_change_taken_as_resolved": "57%"}, "Tauc gap": {"bar": "missed, with an error in a change of 23%, against a bar of 9% and 39% for predicting no change", "least_change_taken_as_resolved": "26%"}, "mean bond length": {"bar": "missed, with an error in a change of 2.7% among films, against a bar of 2% and 22% for predicting no change", "least_change_taken_as_resolved": "4%"}, "mean coordination number": {"bar": "missed, with an error in a change of 13% (15% among films), against a bar of 10% and 69% for predicting no change", "least_change_taken_as_resolved": "17%"}}}, "known_limit": "In the comparison with measurements, five of nine films with much La or Zr had a calculated κ of 1.6 to 1.8 times the measured one, though two of LaLuO₃ had a third too little. So a rise in κ that comes from adding either may not be real.", "atoms_in_the_cell": {"La": 18, "O": 61, "Ti": 17}, "density_g_per_cm3": 5.183, "youngs_modulus_gpa": 88.12, "mean_coordination": 6.114, "mean_bond_length_angstrom": 2.246, "formation_energy_ev_per_atom": -3.581, "bulk_modulus_gpa": 83.423, "shear_modulus_gpa": 33.279, "failures": [], "structure_from_the_learned_potential": {"cubic_cell_side_angstrom": 11.157, "positions_angstrom": {"La": [[1.161, 10.271, 4.808], [5.618, 2.544, 10.025], [10.08, 7.54, 5.696], [6.223, 8.56, 7.729], [8.187, 10.663, 5.06], [9.668, 7.586, 9.708], [1.983, 7.886, 8.129], [9.424, 3.908, 4.258], [0.36, 0.896, 9.187], [6.118, 9.98, 0.235], [4.213, 4.951, 6.742], [1.984, 2.679, 4.623], [5.751, 2.375, 4.036], [4.253, 0.684, 7.042], [8.924, 1.505, 1.083], [11.12, 4.601, 7.621], [3.91, 5.068, 1.904], [1.498, 7.585, 0.872]], "O": [[10.647, 2.102, 10.937], [4.371, 7.106, 8.401], [1.933, 0.776, 0.229], [9.742, 3.982, 1.426], [2.425, 6.598, 2.859], [10.126, 5.084, 9.823], [1.261, 9.63, 2.34], [7.7, 8.568, 1.371], [8.285, 10.916, 2.605], [11.04, 6.912, 7.69], [2.193, 5.406, 8.322], [9.418, 8.524, 3.452], [5.748, 7.573, 10.963], [10.247, 9.959, 5.678], [8.377, 7.373, 7.482], [10.085, 10.101, 9.181], [4.374, 6.978, 5.205], [2.766, 0.499, 2.653], [2.345, 5.249, 5.322], [7.633, 9.124, 9.574], [6.485, 5.737, 6.11], [4.15, 2.789, 5.737], [8.369, 3.855, 7.802], [3.415, 9.527, 0.519], [5.359, 7.089, 2.59], [7.489, 10.609, 7.327], [10.366, 10.668, 0.933], [9.277, 1.288, 8.211], [2.098, 0.824, 5.97], [4.413, 4.421, 9.184], [4.866, 10.169, 9.339], [1.38, 7.974, 5.58], [1.264, 4.943, 0.351], [10.275, 7.868, 1.132], [7.691, 3.199, 10.958], [3.452, 3.303, 0.153], [2.066, 10.261, 8.93], [5.616, 0.151, 4.953], [6.695, 5.867, 8.893], [7.608, 0.462, 10.487], [6.219, 2.023, 7.853], [4.787, 0.957, 0.595], [3.713, 2.848, 2.727], [7.972, 2.065, 5.436], [10.497, 5.982, 3.481], [8.364, 6.152, 0.832], [3.258, 9.084, 3.978], [1.102, 3.371, 9.449], [9.255, 5.37, 6.013], [7.734, 6.22, 3.32], [6.034, 5.125, 0.796], [0.01, 3.292, 5.561], [0.211, 1.152, 3.003], [5.206, 10.054, 2.661], [3.418, 6.109, 10.865], [7.521, 3.162, 2.572], [4.345, 9.559, 6.428], [0.795, 7.866, 9.998], [6.599, 8.616, 5.034], [3.567, 1.333, 9.226], [5.383, 4.782, 3.936]], "Ti": [[5.041, 9.53, 4.723], [8.409, 10.732, 8.986], [7.798, 5.618, 7.329], [9.375, 6.819, 2.441], [3.333, 1.795, 1.188], [2.618, 6.949, 4.616], [3.459, 9.971, 2.33], [6.058, 6.399, 4.257], [9.214, 9.489, 1.92], [0.825, 0.122, 1.677], [6.631, 6.948, 1.257], [5.055, 6.177, 9.774], [7.956, 2.185, 7.311], [7.801, 4.33, 1.126], [2.511, 4.546, 9.951], [10.902, 4.004, 11.009], [3.322, 10.849, 10.048]]}}, "structure_relaxed_by_dft": {"cubic_cell_side_angstrom": 11.119, "positions_angstrom": {"La": [[1.16, 10.242, 4.798], [5.614, 2.572, 10.009], [10.065, 7.511, 5.673], [6.194, 8.522, 7.689], [8.143, 10.612, 5.034], [9.646, 7.585, 9.674], [1.997, 7.849, 8.083], [9.403, 3.864, 4.229], [0.357, 0.899, 9.155], [6.069, 9.953, 0.231], [4.22, 4.921, 6.709], [1.979, 2.668, 4.623], [5.734, 2.339, 4.008], [4.242, 0.667, 7.033], [8.866, 1.499, 1.092], [11.074, 4.568, 7.599], [3.898, 5.048, 1.895], [1.502, 7.576, 0.869]], "O": [[10.662, 2.077, 10.989], [4.359, 7.077, 8.353], [1.949, 0.758, 0.223], [9.718, 4.016, 1.458], [2.417, 6.566, 2.837], [10.072, 5.063, 9.805], [1.235, 9.625, 2.326], [7.663, 8.553, 1.335], [8.266, 10.879, 2.62], [11.004, 6.886, 7.681], [2.174, 5.381, 8.285], [9.349, 8.463, 3.45], [5.715, 7.555, 10.915], [10.212, 9.92, 5.657], [8.354, 7.361, 7.443], [10.048, 10.081, 9.162], [4.345, 6.95, 5.165], [2.753, 0.516, 2.66], [2.335, 5.201, 5.304], [7.605, 9.089, 9.536], [6.452, 5.749, 6.102], [4.145, 2.768, 5.72], [8.341, 3.838, 7.772], [3.412, 9.512, 0.503], [5.359, 7.068, 2.588], [7.441, 10.604, 7.311], [10.318, 10.621, 0.925], [9.259, 1.304, 8.188], [2.078, 0.825, 5.982], [4.382, 4.408, 9.139], [4.83, 10.117, 9.273], [1.384, 7.943, 5.576], [1.26, 4.935, 0.364], [10.244, 7.832, 1.137], [7.704, 3.2, 10.9], [3.437, 3.297, 0.146], [2.04, 10.241, 8.847], [5.597, 0.121, 4.929], [6.679, 5.849, 8.865], [7.568, 0.473, 10.448], [6.193, 2.033, 7.841], [4.84, 1.014, 0.654], [3.68, 2.851, 2.721], [7.931, 2.059, 5.4], [10.498, 5.962, 3.5], [8.329, 6.146, 0.808], [3.23, 9.043, 3.944], [1.076, 3.352, 9.423], [9.217, 5.343, 5.986], [7.729, 6.151, 3.304], [6.012, 5.095, 0.76], [11.118, 3.267, 5.564], [0.191, 1.174, 3.012], [5.188, 10.007, 2.635], [3.393, 6.095, 10.812], [7.497, 3.121, 2.548], [4.299, 9.507, 6.397], [0.812, 7.877, 9.967], [6.572, 8.565, 5.023], [3.559, 1.329, 9.211], [5.385, 4.745, 3.926]], "Ti": [[5.008, 9.475, 4.7], [8.364, 10.698, 8.963], [7.785, 5.608, 7.297], [9.371, 6.77, 2.442], [3.335, 1.793, 1.187], [2.595, 6.894, 4.601], [3.438, 9.95, 2.321], [6.054, 6.368, 4.233], [9.175, 9.441, 1.911], [0.791, 0.157, 1.665], [6.614, 6.922, 1.23], [5.046, 6.163, 9.738], [7.924, 2.174, 7.282], [7.788, 4.321, 1.115], [2.507, 4.537, 9.914], [10.876, 3.988, 10.98], [3.288, 10.795, 9.987]]}}, "run_times": ["melt and quench on the learned potential PET-MAD-S 1.6, 6 runs (96 to 99 atoms): 5,358 to 8,817 s each on 4 vCPUs (AMD EPYC, Intel Xeon).", "r²SCAN+rVV10 relaxation in VASP, 6 runs (96 to 99 atoms): 507 to 3,261 s each on 16 vCPUs (AMD EPYC, Intel Xeon).", "r²SCAN response to a field in VASP, 4 runs (96 to 99 atoms): 2,466 to 3,696 s each on 16 vCPUs (AMD EPYC).", "r²SCAN+rVV10 force constants in VASP, 4 runs (96 to 99 atoms): 805 to 1,893 s each on 16 vCPUs (AMD EPYC, Intel Xeon).", "r²SCAN+rVV10 elastic constants in VASP, 6 runs (96 to 99 atoms): 1,352 to 4,279 s each on 16 vCPUs (AMD EPYC, Intel Xeon).", "HSE06 levels in VASP, 4 runs (96 to 99 atoms): 352 to 759 s each on 16 vCPUs (AMD EPYC, Intel Xeon).", "r²SCAN optical spectrum in VASP, 4 runs (96 to 99 atoms): 988 to 1,725 s each on 16 vCPUs (AMD EPYC, Intel Xeon)."]}